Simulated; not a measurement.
{"formula": "Cs2NaTbCl6", "space_group": "Fm-3m", "property": "band gap under pressure", "method": {"name": "r²SCAN+rVV10, from cells of slightly less and more volume with the shape and atoms relaxed, at 0 K", "program": "our DFT code", "known_error": "In our tests of r²SCAN on nine mostly stiff crystals without moments, the gap's dE/d ln V was on average 1.0 eV from the measured one and its dE/dP 7 meV per GPa, though a soft crystal's error per GPa can be many times that; none of those tests used our PAW files with 4f in the core."}, "notes": ["With 4f held in the core, the band edges are those of the other electrons, and the real crystal may have a 4f level between them.", "The remaining notes are on the crystal's structure and ground state.", "Tb is calculated as trivalent, with its 4f electrons held in the core, so their moment and levels are left out. Its PAW file is pslibrary's, regenerated with an added f projector that was set by agreement with VASP.", "The gap in r²SCAN+rVV10 is usually too narrow, but the 4f levels that are left out, above all Pr's and Tb's, can really lie inside a wide gap, and make the real one narrower still."], "caution": "Some of these results are doubtful; see the notes after them.", "structure": {"cell": {"a": 10.658}, "sites": [["Cs", "8c", 0.25, 0.25, 0.25], ["Na", "4a", 0, 0, 0], ["Tb", "4b", 0.5, 0.5, 0.5], ["Cl", "24e", 0.2535, 0, 0]], "relaxed_in": "r²SCAN+rVV10", "starting_structure": "a calculated one from the Materials Project"}, "values": {"gap_slope_with_pressure_meV_per_GPa": -15.0, "gap_slope_with_log_volume_eV": 0.37, "least_direct_gap_slope_with_log_volume_eV": 0.37, "hydrostatic_bulk_modulus_GPa": 24.6}, "ground_state": {"method": "r²SCAN+rVV10", "program": "our DFT code", "energy_above_hull_meV_per_atom": 0, "band_gap_eV": 5.66, "magnetic_order_without_4f_moments": "none"}, "notes_on_the_results": {"notes": ["With 2% less and more volume (steps of 0.02 in ln V), and the shape and atoms relaxed, the pressure changes by +0.52 and −0.46 GPa, which is a bulk modulus of 24.6 GPa.", "The r²SCAN+rVV10 gap changes by −8 meV when squeezed and by +7 meV when stretched, so dE/d ln V is 0.37 eV and dE/dP is −15.0 meV per GPa.", "The gap stays direct, so the least direct gap has nearly the same slope.", "A slope of under 1 eV in the volume is within the method's error, so even its sign is unsure."]}, "run_times": {"this_property": ["Our DFT code, r²SCAN+rVV10 relaxation in a fixed cell, 3 runs (10 atoms, 5×5×5 k-mesh): from 8 s (2 steps) to 12 s (3 steps) on 16 vCPUs (AMD EPYC), summing to 31 s.", "Our DFT code, r²SCAN+rVV10 single point with band energies, 3 runs (10 atoms, 3×3×3 k-mesh, bands at 8 k-points): 7 to 9 s each on 4 vCPUs (AMD EPYC), summing to 24 s.", "Together these used 9.9 vCPU-minutes."]}}